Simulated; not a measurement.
{"formula": "Sc6SbAs2Te3", "space_group": "C2/m", "property": "plasma frequency and Fermi velocity", "method": {"name": "r²SCAN", "program": "The DFT code and BoltzTraP2 26.3.1", "known_error": "In our tests on 28 metals, its plasma frequencies missed the measured ones by 13% in the median and were mostly too high, most of all in the magnets Fe and FeSn, at 1.7 and 2.6 times the measured."}, "notes": ["BoltzTraP2 interpolated the bands from 4521 irreducible k-points. The sums over the Fermi surface are at 300 K, without spin–orbit coupling. The plasma frequency is Drude's, unscreened. All electrons are taken to have one mean free path λ, which isn't calculated. Correlations that make electrons heavier are left out."], "structure": {"cell": {"a": 17.829, "b": 4.036, "c": 8.201, "beta": 104.12}, "sites": [["Sc", "4i", 0.1685, 0, 0.1172], ["Sc", "4i", 0.1766, 0, 0.5661], ["Sc", "4i", 0.487, 0, 0.7483], ["Sb", "2a", 0, 0, 0], ["As", "4i", 0.3319, 0, 0.6623], ["Te", "2c", 0, 0, 0.5], ["Te", "4i", 0.3367, 0, 0.1654]], "relaxed_in": "r²SCAN", "starting_structure": "a calculated one from the Alexandria database"}, "values": {"plasma_frequency_eV": 2.61, "rms_fermi_velocity_1e5_m_per_s": 3.92, "resistivity_times_mean_free_path_1e-16_ohm_m2": 30.3, "lowest_plasma_frequency_eV": 2.03, "highest_plasma_frequency_eV": 3.17, "resistivity_times_mean_free_path_along_best_axis_1e-16_ohm_m2": 20.9, "resistivity_times_mean_free_path_along_worst_axis_1e-16_ohm_m2": 49.7}, "ground_state": {"method": "r²SCAN", "program": "dft", "energy_above_hull_meV_per_atom": 41, "magnetic_order": "none"}, "notes_on_the_results": {"notes": ["The plasma frequency is 3.17 eV along b, 2.49 at 8° from [101] and 2.03 at 20° from c, with a root mean square of 2.61. On their own k-mesh, these sums have 0.40 states per eV and atom at the Fermi level.", "The resistivity times λ is 20.9 × 10⁻¹⁶ Ω m² along b, 32.3 at 18° from the normal to the bc plane and 49.7 at 18° from c, with a harmonic mean of 30.3."]}, "run_times": {"this_property": ["r²SCAN single point with band energies, 11 runs (12 atoms, 160 k-points): from 15 s (bands at 85 k-points) to 63 s (bands at 1,507 k-points) on 16 vCPUs (AMD EPYC), summing to 6.7 min.", "BoltzTraP2, band interpolation and Boltzmann transport, 4 runs (12 atoms, 5 bands): from 2 s (85 irreducible k-points) to 11 s (1,453 irreducible k-points) on 4 vCPUs (Intel Xeon), summing to 19 s.", "BoltzTraP2, band interpolation and Boltzmann transport (12 atoms, 5 bands, 4,521 irreducible k-points): 63 s on 32 vCPUs (AMD EPYC).", "Together these used 2.4 vCPU-hours."]}}